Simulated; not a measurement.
{"formula": "C14H26MnO20S2", "space_group": "P-1", "property": "relaxed structure and formation energy", "method": {"name": "r²SCAN+U+rVV10 (U = 1.7 eV on Mn)", "program": "dft", "known_error": "On molecular and organic crystals with hydrogen in our tests, none with a Hubbard U, it put 14 formation energies 0.1 eV per atom below their measured enthalpies, and made volumes 5% too small, on average. Its competing phases and elements may have used any of our builds. Put on one zero, their energies agreed within 0.13 meV per atom in nine of ten, but about one magnetic run in fifty ended in another state."}, "notes": ["The hull is built from a list of measured and predicted phases of these elements, in the same method. Most of those were relaxed by a learned potential and then loosely by DFT, which in a few left the potential's cell as it was.", "The energies of the metals with a U, and of O₂, F₂ and Cl₂, each have a shift that is fitted to measured formation enthalpies.", "The formation energy leaves out zero-point energy, which matters with so much hydrogen.", "An organic compound can lie far above the hull and still keep, since its bonds change only over high barriers.", "The groups are judged by their atoms' distances, and leave out bonds to metals.", "A label such as H1 counts that element's sites, in the structure's order.", "Our list of phases has no other structure of this formula, so none was compared.", "In our tests on oxides of divalent Mn or Ni, the gap in r²SCAN with a U was mostly too narrow, by up to 1.8 eV.", "r²SCAN+U+rVV10 can choose the wrong magnetic order, or give one to a crystal that really has none."], "caution": "Some of these results are doubtful; see the notes after them.", "values": {"formation_energy_eV_per_atom": -0.851, "energy_above_hull_meV_per_atom": 102, "band_gap_eV": 2.53, "gap_is_direct": true, "least_direct_gap_eV": 2.53, "density_g_per_cm3": 1.82, "volume_Å3_per_atom": 9.19, "magnetic_order": "ferromagnetic", "kind_of_order_is_decided_in_this_method": false, "net_moment_μB_per_formula_unit": 5.0, "covalent_groups_of_non_metals_per_formula_unit": {"C7H5O6S": 2, "H2O": 8}, "dimensions_of_bonding": 0, "is_polar": false, "nearest_neighbours_Å": {"H–O": 0.97, "H–C": 1.08, "C–O": 1.24, "C–C": 1.38, "O–S": 1.46, "Mn–O": 2.15}, "neighbours": {"Mn": "6 O (2 at 2.15, 2 at 2.16 and 2 at 2.23 Å) [MnO₆ octahedron, angles 86 to 94°]", "H1, H2, H4, H8 and H9": "1 O at 0.98 to 1.00 Å, facing 1 O at 1.65 to 1.74 Å (O–H···O 149 to 174°)", "H3, H5 and H10": "1 C at 1.08 Å", "H6, H7, H11, H12 and H13": "1 O at 0.97 to 0.98 Å, facing 1 O at 1.78 to 1.85 Å (O–H···O 156 to 176°)", "C1, C2 and C6": "1 H at 1.08 Å and 2 C at 1.38 to 1.40 Å (C–C–C 120°)", "C3": "1 O at 1.33 Å and 2 C at 1.40 and 1.41 Å", "C4": "2 O at 1.24 and 1.31 Å (123° apart) and 1 C at 1.46 Å", "C5": "2 C at 1.38 and 1.40 Å (120° apart) and 1 S at 1.76 Å", "C7": "3 C (1 at 1.39, 1 at 1.41 and 1 at 1.46 Å)", "O1, O2 and O8": "1 S at 1.46 to 1.49 Å", "O3, O4 and O7": "2 H at 0.97 to 0.98 Å (104 to 108° apart) and 1 Mn at 2.15 to 2.23 Å", "O5 and O6": "1 H at 0.99 to 1.00 Å and 1 C at 1.31 to 1.33 Å", "O9": "2 H at 0.98 Å (103° apart)", "O10": "1 C at 1.24 Å", "S": "3 O (2 at 1.46 and 1 at 1.49 Å) and 1 C at 1.76 Å"}, "lowest_mixture_of_other_formulas": [{"formula": "H2O", "space_group": "R-3", "share_of_atoms": 0.619, "formation_energy_eV_per_atom": -1.085, "structure_is_from": "the Materials Project"}, {"formula": "C", "share_of_atoms": 0.175}, {"formula": "CO2", "space_group": "Pa-3", "share_of_atoms": 0.095, "formation_energy_eV_per_atom": -1.419, "structure_is_from": "the Materials Project"}, {"formula": "MnCO3", "space_group": "R-3c", "share_of_atoms": 0.079, "formation_energy_eV_per_atom": -1.842, "structure_is_from": "the Materials Project"}, {"formula": "S", "share_of_atoms": 0.032}], "energy_above_that_mixture_meV_per_atom": 102}, "structure": {"cell": {"a": 6.901, "b": 6.966, "c": 13.748, "alpha": 92.46, "beta": 90.05, "gamma": 118.7}, "sites": [["Mn", "1a", 0, 0, 0], ["H", "2i", 0.0919, 0.7295, 0.3486], ["H", "2i", 0.1141, 0.1427, 0.8135], ["H", "2i", 0.0917, 0.2101, 0.3864], ["H", "2i", 0.1301, 0.9234, 0.82], ["H", "2i", 0.14, 0.6594, 0.5805], ["H", "2i", 0.2108, 0.4566, 0.0737], ["H", "2i", 0.1988, 0.4399, 0.9614], ["H", "2i", 0.2972, 0.1703, 0.6163], ["H", "2i", 0.3122, 0.8959, 0.0875], ["H", "2i", 0.336, 0.3237, 0.2447], ["H", "2i", 0.3639, 0.722, 0.2087], ["H", "2i", 0.424, 0.151, 0.0872], ["H", "2i", 0.4608, 0.2226, 0.8692], ["C", "2i", 0.2603, 0.2405, 0.3929], ["C", "2i", 0.3074, 0.6875, 0.5885], ["C", "2i", 0.3394, 0.219, 0.4834], ["C", "2i", 0.3536, 0.7585, 0.4128], ["C", "2i", 0.386, 0.6622, 0.6768], ["C", "2i", 0.397, 0.3019, 0.3138], ["C", "2i", 0.4415, 0.7448, 0.5076], ["O", "2i", 0.0593, 0.3253, 0.7526], ["O", "2i", 0.0623, 0.673, 0.7672], ["O", "2i", 0.1417, 0.3514, 0.0182], ["O", "2i", 0.1599, 0.0608, 0.8558], ["O", "2i", 0.1507, 0.7268, 0.4146], ["O", "2i", 0.207, 0.166, 0.5593], ["O", "2i", 0.294, 0.0177, 0.0636], ["O", "2i", 0.3282, 0.6102, 0.8625], ["O", "2i", 0.379, 0.7107, 0.1384], ["O", "2i", 0.4618, 0.795, 0.3374], ["S", "2i", 0.1982, 0.5651, 0.7721]], "relaxed_in": "r²SCAN+U+rVV10 (U = 1.7 eV on Mn)", "before_relaxation": {"source": "a measured one from the Crystallography Open Database", "space_group": "P-1", "cell": {"a": 7.061, "b": 7.153, "c": 13.836, "alpha": 90.49, "beta": 90.49, "gamma": 119.12}, "sites": [["Mn", "1a", 0, 0, 0], ["H", "2i", 0.111, 0.7315, 0.3576], ["H", "2i", 0.114, 0.134, 0.8169], ["H", "2i", 0.1259, 0.2151, 0.3921], ["H", "2i", 0.136, 0.949, 0.8207], ["H", "2i", 0.1714, 0.6695, 0.5808], ["H", "2i", 0.199, 0.435, 0.0617], ["H", "2i", 0.214, 0.427, 0.9633], ["H", "2i", 0.279, 0.162, 0.6125], ["H", "2i", 0.318, 0.918, 0.079], ["H", "2i", 0.3447, 0.3129, 0.2589], ["H", "2i", 0.357, 0.71, 0.194], ["H", "2i", 0.402, 0.131, 0.0872], ["H", "2i", 0.49, 0.226, 0.875], ["C", "2i", 0.2676, 0.2402, 0.398], ["C", "2i", 0.3119, 0.6904, 0.5856], ["C", "2i", 0.3461, 0.2193, 0.4878], ["C", "2i", 0.3519, 0.7561, 0.4086], ["C", "2i", 0.39, 0.6678, 0.6733], ["C", "2i", 0.3977, 0.2974, 0.3183], ["C", "2i", 0.44, 0.7443, 0.5038], ["O", "2i", 0.07, 0.3464, 0.7556], ["O", "2i", 0.0851, 0.6886, 0.7674], ["O", "2i", 0.1455, 0.3431, 0.0128], ["O", "2i", 0.1469, 0.0564, 0.8553], ["O", "2i", 0.1524, 0.7231, 0.4121], ["O", "2i", 0.2149, 0.1689, 0.5641], ["O", "2i", 0.2916, 0.0192, 0.0598], ["O", "2i", 0.3419, 0.6192, 0.8588], ["O", "2i", 0.3706, 0.7019, 0.1317], ["O", "2i", 0.4526, 0.7908, 0.3339], ["S", "2i", 0.2109, 0.5778, 0.7714]]}}, "measured": ["Measured at an unlisted temperature: a = 7.061 Å, b = 7.153 Å, c = 13.836 Å, α = 90.49°, β = 90.49° and γ = 119.12° (Acta Crystallographica E, 2003; COD 2202414). The relaxed volume is 5.2% smaller. In the measured cell, the relaxed fractional coordinates put every atom but H within 0.15 Å of its measured place, and every H within 0.24 Å. A measured place of H is often rough, above all where it was found with X-rays, which hardly see H and put it too near the atom that it is bonded to."], "notes_on_the_results": {"notes": ["DFT reaches this structure both by itself and after a learned potential has taken the relaxation's first steps. No distortion of lower symmetry was looked for, except any that an order of spins or orbitals brings, so the crystal may be unstable against one.", "The lowest orders that were compared lie within 1 meV per magnetic atom of each other, so in this method the crystal would order only below about 10 K, if at all, unless other pairs of spins couple more strongly.", "Its volume ends 5% smaller than in the measured structure from which it began. The calculation leaves out thermal and zero-point expansion.", "The strongest bonds, judged by their lengths, form separate MnO₆H₁₂, C₇H₅O₆S and H₂O groups, and the shortest contact between those is H–O at 1.65 Å. That joins two of one kind of part, and not parts of different kinds. Between atoms other than H it is O–O at 2.63 Å.", "The formation energy is relative to Mn's fitted energy, H₂ molecules, graphite, O₂'s fitted energy and orthorhombic S₈.", "The magnetic order is undecided, since the lowest states are too close to rank with confidence.", "Occupations of the d shells' natural orbitals, out of 1 for each spin, with U = 1.7 eV on Mn: Mn, majority 1.00 × 3, 0.99 × 2 and minority 0.08, 0.07, 0.02 × 2, 0.01.", "The band gap is direct, at the zone-boundary point k = (0.5, −0.5, 0.5). Both edges of the gap belong to the majority spin. The valence bands are as high at the zone-boundary point k = (0.5, 0, −0.5), to within 0.01 eV. Here k is in the reciprocal axes of the conventional cell."]}, "run_times": {"relaxation_and_ground_state": ["The learned potential PET-OMat, first guess at the structure, which DFT may not use (63 atoms): 23 s on 4 vCPUs (Intel Xeon).", "r²SCAN+U+rVV10 single point, 16 runs (spin-polarised): from 11 s (63 atoms, 24 k-points, light settings) to 30 s (126 atoms, 12 k-points, light settings) on 16 vCPUs, summing to 5.0 min.", "r²SCAN+U+rVV10 relaxation, 5 runs (spin-polarised): from 30 s (63 atoms, 24 k-points, 2 steps) to 82 s (126 atoms, 48 k-points, 2 steps) on 16 vCPUs, summing to 4.5 min.", "r²SCAN+U+rVV10 single point with band energies, 2 runs (63 atoms, 96 k-points, spin-polarised): 73 s (bands at 68 k-points) and 90 s (bands at 90 k-points) on 16 vCPUs (AMD EPYC).", "Together these used 3.3 vCPU-hours."]}}